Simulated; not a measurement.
{"material": "amorphous B₀.₅Sc₀.₅O₁.₂₉N₀.₁₄ on 4H-SiC", "family": "amorphous insulators on GaN and silicon carbide", "design": {"channel": "4H-SiC", "host": "Sc", "guest": "B", "share": 0.5, "nitrogen": 0.1}, "what": "one periodic stack of amorphous B₀.₅Sc₀.₅O₁.₂₉N₀.₁₄ and 4H-SiC(0001), with two interfaces", "formula": "Sc23B23C120H24N8O69Si120", "method": "Quenched from the melt with the learned potential PET-MAD, and partly relaxed in r²SCAN with the channel's inner planes held. The barriers use this stack's line-up, HSE06 edges for the channel, and dielectric-dependent PBE0 edges for the vibrating glass. The channel is two mirrored halves, whose backs are capped with hydrogen and face each other across a gap.", "check_against_measurements": {"summary": "Barriers for holes were compared with 18 photoemission values from three groups, mostly of simple oxides on GaN. A change of insulator within one group's values was 0.63 eV off, against 1.03 eV for predicting no change, but among the metal oxides alone it was hardly better than predicting no change. Barriers for electrons failed the same check (1.6 eV off, no better than no change), and oxynitrides, the interface's own dipole and the other properties are unchecked.", "properties": {"barrier for holes": {"bar": "missed, with an error in a change of 0.63 eV, where 0.5 was allowed and predicting no change gives 1.03", "least_change_taken_as_resolved": "0.65 eV"}}, "failed": {"barrier for electrons": "an error in a change of 1.63 eV, against a bar of 0.50 and 1.60 for predicting no change"}}, "known_limit": "Against 12 measured cases on GaN and SiC, ten of this method's conduction edges were within about 0.8 eV, as often high as low. MgO's was about 3 eV too low, and that of an oxide of Al and Ti 1.5 eV too high. So a change in the barrier for electrons between insulators was no better than predicting none.", "caveats": ["By our own rule, a cell is partly crystallised if its cations' strongest Bragg peak is over half a perfect crystal's. Glassy ones have 0.15 to 0.4 of it, and some lie between.", "The hybrid's gaps of these glasses can miss those of real films by about 2 eV either way. Silica's is 9.9 eV against a measured 8.9 (Afanas'ev and Stesmans, 2000), and MgO's barriers on GaN are 2.3 eV for holes and 0.1 for electrons, against a measured 1.2 and 2.8 (Supardan and colleagues, 2019)."], "quench_ps": 13.8, "partly_crystallised": false, "strongest_bragg_peak_of_the_cations": 0.155, "barriers_ev": {"electrons": 1.35, "holes": 2.105}, "r2scan_gap_at_one_k_point_ev": 2.366, "largest_force_left_ev_angstrom": 0.106, "structure_from_learned_potential": {"lattice_angstrom": [[9.228, 5.328, 0.0], [-9.228, 5.328, 0.0], [0.0, 0.0, 45.395]], "sites_fractional": [["Si", 0.9919, 0.4985, 0.6064], ["Si", 0.1682, 0.8419, 0.6054], ["Si", 0.0003, 0.0041, 0.6018], ["Si", 0.163, 0.3359, 0.606], ["Si", 0.3311, 0.6666, 0.5968], ["Si", 0.3313, 0.1724, 0.6036], ["Si", 0.5012, 0.5032, 0.6046], ["Si", 0.67, 0.8352, 0.6049], ["Si", 0.4997, 0.0063, 0.6029], ["Si", 0.6617, 0.328, 0.6033], ["Si", 0.8348, 0.666, 0.6035], ["Si", 0.8325, 0.166, 0.6042], ["C", 0.1632, 0.6684, 0.5919], ["C", 0.3329, 0.0042, 0.5896], ["C", 0.1661, 0.1723, 0.5893], ["C", 0.3319, 0.5003, 0.5898], ["C", 0.4998, 0.8356, 0.5912], ["C", 0.4996, 0.3358, 0.5898], ["C", 0.6682, 0.6687, 0.5906], ["C", 0.8319, 0.0011, 0.5892], ["C", 0.6676, 0.1663, 0.5889], ["C", 0.8291, 0.4972, 0.5899], ["C", 0.0003, 0.8347, 0.5896], ["C", 0.998, 0.3362, 0.5912], ["Si", 0.1651, 0.6666, 0.5483], ["Si", 0.3329, 0.0012, 0.5483], ["Si", 0.1666, 0.168, 0.5482], ["Si", 0.3328, 0.499, 0.5478], ["Si", 0.5008, 0.8343, 0.548], ["Si", 0.5001, 0.3338, 0.5484], ["Si", 0.6676, 0.667, 0.5488], ["Si", 0.8332, 0.0002, 0.5482], ["Si", 0.6672, 0.1671, 0.5479], ["Si", 0.8321, 0.4987, 0.5485], ["Si", 0.0002, 0.8337, 0.5483], ["Si", 0.9993, 0.3336, 0.5491], ["C", 0.1667, 0.5, 0.5345], ["C", 0.3333, 0.8333, 0.5345], ["C", 0.1667, 1.0, 0.5345], ["C", 0.3333, 0.3333, 0.5345], ["C", 0.5, 0.6667, 0.5345], ["C", 0.5, 0.1667, 0.5345], ["C", 0.6667, 0.5, 0.5345], ["C", 0.8333, 0.8333, 0.5345], ["C", 0.6667, 1.0, 0.5345], ["C", 0.8333, 0.3333, 0.5345], ["C", 0.0, 0.6667, 0.5345], ["C", 0.0, 0.1667, 0.5345], ["Si", 0.1667, 0.5, 0.4927], ["Si", 0.3333, 0.8333, 0.4927], ["Si", 0.1667, 1.0, 0.4927], ["Si", 0.3333, 0.3333, 0.4927], ["Si", 0.5, 0.6667, 0.4927], ["Si", 0.5, 0.1667, 0.4927], ["Si", 0.6667, 0.5, 0.4927], ["Si", 0.8333, 0.8333, 0.4927], ["Si", 0.6667, 1.0, 0.4927], ["Si", 0.8333, 0.3333, 0.4927], ["Si", 0.0, 0.6667, 0.4927], ["Si", 0.0, 0.1667, 0.4927], ["C", 0.1667, 0.6667, 0.4789], ["C", 0.3333, 0.0, 0.4789], ["C", 0.1667, 0.1667, 0.4789], ["C", 0.3333, 0.5, 0.4789], ["C", 0.5, 0.8333, 0.4789], ["C", 0.5, 0.3333, 0.4789], ["C", 0.6667, 0.6667, 0.4789], ["C", 0.8333, 0.0, 0.4789], ["C", 0.6667, 0.1667, 0.4789], ["C", 0.8333, 0.5, 0.4789], ["C", 0.0, 0.8333, 0.4789], ["C", 0.0, 0.3333, 0.4789], ["Si", 0.1667, 0.6667, 0.4373], ["Si", 0.3333, 0.0, 0.4373], ["Si", 0.1667, 0.1667, 0.4373], ["Si", 0.3333, 0.5, 0.4373], ["Si", 0.5, 0.8333, 0.4373], ["Si", 0.5, 0.3333, 0.4373], ["Si", 0.6667, 0.6667, 0.4373], ["Si", 0.8333, 0.0, 0.4373], ["Si", 0.6667, 0.1667, 0.4373], ["Si", 0.8333, 0.5, 0.4373], ["Si", 0.0, 0.8333, 0.4373], ["Si", 0.0, 0.3333, 0.4373], ["C", 1.0, 0.5, 0.4235], ["C", 0.1667, 0.8333, 0.4235], ["C", 0.0, 0.0, 0.4235], ["C", 0.1667, 0.3333, 0.4235], ["C", 0.3333, 0.6667, 0.4235], ["C", 0.3333, 0.1667, 0.4235], ["C", 0.5, 0.5, 0.4235], ["C", 0.6667, 0.8333, 0.4235], ["C", 0.5, 1.0, 0.4235], ["C", 0.6667, 0.3333, 0.4235], ["C", 0.8333, 0.6667, 0.4235], ["C", 0.8333, 0.1667, 0.4235], ["Si", 1.0, 0.5, 0.3818], ["Si", 0.1667, 0.8333, 0.3818], ["Si", 0.0, 0.0, 0.3818], ["Si", 0.1667, 0.3333, 0.3818], ["Si", 0.3333, 0.6667, 0.3818], ["Si", 0.3333, 0.1667, 0.3818], ["Si", 0.5, 0.5, 0.3818], ["Si", 0.6667, 0.8333, 0.3818], ["Si", 0.5, 1.0, 0.3818], ["Si", 0.6667, 0.3333, 0.3818], ["Si", 0.8333, 0.6667, 0.3818], ["Si", 0.8333, 0.1667, 0.3818], ["C", 0.1667, 0.6667, 0.3679], ["C", 0.3333, 0.0, 0.3679], ["C", 0.1667, 0.1667, 0.3679], ["C", 0.3333, 0.5, 0.3679], ["C", 0.5, 0.8333, 0.3679], ["C", 0.5, 0.3333, 0.3679], ["C", 0.6667, 0.6667, 0.3679], ["C", 0.8333, 0.0, 0.3679], ["C", 0.6667, 0.1667, 0.3679], ["C", 0.8333, 0.5, 0.3679], ["C", 0.0, 0.8333, 0.3679], ["C", 0.0, 0.3333, 0.3679], ["H", 0.1667, 0.6667, 0.3444], ["H", 0.3333, 0.0, 0.3444], ["H", 0.1667, 0.1667, 0.3444], ["H", 0.3333, 0.5, 0.3444], ["H", 0.5, 0.8333, 0.3444], ["H", 0.5, 0.3333, 0.3444], ["H", 0.6667, 0.6667, 0.3444], ["H", 0.8333, 0.0, 0.3444], ["H", 0.6667, 0.1667, 0.3444], ["H", 0.8333, 0.5, 0.3444], ["H", 0.0, 0.8333, 0.3444], ["H", 0.0, 0.3333, 0.3444], ["Si", 0.007, 0.5023, 0.999], ["Si", 0.1683, 0.8347, 0.0], ["Si", 0.9991, 0.9967, 0.0034], ["Si", 0.1636, 0.3282, 0.9996], ["Si", 0.3279, 0.6636, 0.0007], ["Si", 0.3396, 0.1671, 0.9996], ["Si", 0.499, 0.5002, 0.9991], ["Si", 0.6634, 0.8306, 0.9999], ["Si", 0.496, 0.9954, 0.001], ["Si", 0.6629, 0.3306, 0.9994], ["Si", 0.8349, 0.6733, 0.9996], ["Si", 0.8288, 0.1613, 1.0], ["C", 0.1656, 0.6676, 0.0148], ["C", 0.3331, 0.0001, 0.0146], ["C", 0.1687, 0.1647, 0.0134], ["C", 0.3305, 0.4965, 0.0133], ["C", 0.4974, 0.8291, 0.014], ["C", 0.5009, 0.3354, 0.014], ["C", 0.6657, 0.6655, 0.0135], ["C", 0.8308, 0.997, 0.0146], ["C", 0.6648, 0.1654, 0.0136], ["C", 0.8346, 0.5012, 0.0104], ["C", 0.0005, 0.8316, 0.0148], ["C", 0.9977, 0.3306, 0.013], ["Si", 0.1666, 0.667, 0.0557], ["Si", 0.3332, 0.0001, 0.0557], ["Si", 0.1677, 0.1668, 0.0555], ["Si", 0.3328, 0.4992, 0.0552], ["Si", 0.4994, 0.8324, 0.0556], ["Si", 0.5002, 0.3338, 0.0554], ["Si", 0.6664, 0.6663, 0.0553], ["Si", 0.8324, 0.9994, 0.0559], ["Si", 0.6662, 0.1667, 0.0553], ["Si", 0.8337, 0.5004, 0.0545], ["Si", 0.0001, 0.8326, 0.056], ["Si", 0.9998, 0.333, 0.0551], ["C", 0.1667, 0.5, 0.0692], ["C", 0.3333, 0.8333, 0.0692], ["C", 0.1667, 1.0, 0.0692], ["C", 0.3333, 0.3333, 0.0692], ["C", 0.5, 0.6667, 0.0692], ["C", 0.5, 0.1667, 0.0692], ["C", 0.6667, 0.5, 0.0692], ["C", 0.8333, 0.8333, 0.0692], ["C", 0.6667, 1.0, 0.0692], ["C", 0.8333, 0.3333, 0.0692], ["C", 0.0, 0.6667, 0.0692], ["C", 0.0, 0.1667, 0.0692], ["Si", 0.1667, 0.5, 0.1109], ["Si", 0.3333, 0.8333, 0.1109], ["Si", 0.1667, 1.0, 0.1109], ["Si", 0.3333, 0.3333, 0.1109], ["Si", 0.5, 0.6667, 0.1109], ["Si", 0.5, 0.1667, 0.1109], ["Si", 0.6667, 0.5, 0.1109], ["Si", 0.8333, 0.8333, 0.1109], ["Si", 0.6667, 1.0, 0.1109], ["Si", 0.8333, 0.3333, 0.1109], ["Si", 0.0, 0.6667, 0.1109], ["Si", 0.0, 0.1667, 0.1109], ["C", 0.1667, 0.6667, 0.1248], ["C", 0.3333, 0.0, 0.1248], ["C", 0.1667, 0.1667, 0.1248], ["C", 0.3333, 0.5, 0.1248], ["C", 0.5, 0.8333, 0.1248], ["C", 0.5, 0.3333, 0.1248], ["C", 0.6667, 0.6667, 0.1248], ["C", 0.8333, 0.0, 0.1248], ["C", 0.6667, 0.1667, 0.1248], ["C", 0.8333, 0.5, 0.1248], ["C", 0.0, 0.8333, 0.1248], ["C", 0.0, 0.3333, 0.1248], ["Si", 0.1667, 0.6667, 0.1664], ["Si", 0.3333, 0.0, 0.1664], ["Si", 0.1667, 0.1667, 0.1664], ["Si", 0.3333, 0.5, 0.1664], ["Si", 0.5, 0.8333, 0.1664], ["Si", 0.5, 0.3333, 0.1664], ["Si", 0.6667, 0.6667, 0.1664], ["Si", 0.8333, 0.0, 0.1664], ["Si", 0.6667, 0.1667, 0.1664], ["Si", 0.8333, 0.5, 0.1664], ["Si", 0.0, 0.8333, 0.1664], ["Si", 0.0, 0.3333, 0.1664], ["C", 1.0, 0.5, 0.1801], ["C", 0.1667, 0.8333, 0.1801], ["C", 0.0, 0.0, 0.1801], ["C", 0.1667, 0.3333, 0.1801], ["C", 0.3333, 0.6667, 0.1801], ["C", 0.3333, 0.1667, 0.1801], ["C", 0.5, 0.5, 0.1801], ["C", 0.6667, 0.8333, 0.1801], ["C", 0.5, 1.0, 0.1801], ["C", 0.6667, 0.3333, 0.1801], ["C", 0.8333, 0.6667, 0.1801], ["C", 0.8333, 0.1667, 0.1801], ["Si", 1.0, 0.5, 0.2219], ["Si", 0.1667, 0.8333, 0.2219], ["Si", 0.0, 0.0, 0.2219], ["Si", 0.1667, 0.3333, 0.2219], ["Si", 0.3333, 0.6667, 0.2219], ["Si", 0.3333, 0.1667, 0.2219], ["Si", 0.5, 0.5, 0.2219], ["Si", 0.6667, 0.8333, 0.2219], ["Si", 0.5, 1.0, 0.2219], ["Si", 0.6667, 0.3333, 0.2219], ["Si", 0.8333, 0.6667, 0.2219], ["Si", 0.8333, 0.1667, 0.2219], ["C", 0.1667, 0.6667, 0.2358], ["C", 0.3333, 0.0, 0.2358], ["C", 0.1667, 0.1667, 0.2358], ["C", 0.3333, 0.5, 0.2358], ["C", 0.5, 0.8333, 0.2358], ["C", 0.5, 0.3333, 0.2358], ["C", 0.6667, 0.6667, 0.2358], ["C", 0.8333, 0.0, 0.2358], ["C", 0.6667, 0.1667, 0.2358], ["C", 0.8333, 0.5, 0.2358], ["C", 0.0, 0.8333, 0.2358], ["C", 0.0, 0.3333, 0.2358], ["H", 0.1667, 0.6667, 0.2593], ["H", 0.3333, 0.0, 0.2593], ["H", 0.1667, 0.1667, 0.2593], ["H", 0.3333, 0.5, 0.2593], ["H", 0.5, 0.8333, 0.2593], ["H", 0.5, 0.3333, 0.2593], ["H", 0.6667, 0.6667, 0.2593], ["H", 0.8333, 0.0, 0.2593], ["H", 0.6667, 0.1667, 0.2593], ["H", 0.8333, 0.5, 0.2593], ["H", 0.0, 0.8333, 0.2593], ["H", 0.0, 0.3333, 0.2593], ["O", 0.8532, 0.6592, 0.6394], ["O", 0.9533, 0.6499, 0.6845], ["Sc", 0.4778, 0.974, 0.8706], ["O", 0.7018, 0.9021, 0.7046], ["O", 0.0409, 0.5126, 0.9633], ["O", 0.785, 0.0458, 0.809], ["B", 0.7336, 0.3303, 0.727], ["O", 0.3644, 0.0245, 0.8444], ["O", 0.2005, 0.9212, 0.8983], ["O", 0.8188, 0.1387, 0.9642], ["B", 0.315, 0.412, 0.8507], ["O", 0.32, 0.7611, 0.8665], ["Sc", 0.4402, 0.1195, 0.7619], ["O", 0.258, 0.9989, 0.785], ["O", 0.8097, 0.0944, 0.908], ["B", 0.8168, 0.6075, 0.8752], ["B", 0.6819, 0.6767, 0.7959], ["O", 0.8342, 0.1605, 0.6405], ["B", 0.1747, 0.5719, 0.9489], ["Sc", 0.8216, 0.2203, 0.7798], ["Sc", 0.3181, 0.9805, 0.936], ["O", 0.2928, 0.9175, 0.7307], ["O", 0.9487, 0.7257, 0.8721], ["O", 0.2895, 0.48, 0.7011], ["Sc", 0.5458, 0.4087, 0.8812], ["N", 0.9741, 0.5077, 0.6439], ["O", 0.7976, 0.3795, 0.7008], ["O", 0.8205, 0.3753, 0.7517], ["O", 0.5893, 0.0971, 0.7796], ["B", 0.5301, 0.2632, 0.6986], ["O", 0.1443, 0.159, 0.9143], ["Sc", 0.1176, 0.8958, 0.7529], ["O", 0.324, 0.179, 0.6394], ["O", 0.4965, 0.0226, 0.9117], ["O", 0.6201, 0.5295, 0.8009], ["O", 0.4866, 0.9837, 0.9654], ["Sc", 0.0463, 0.9661, 0.8907], ["O", 0.3042, 0.649, 0.9649], ["B", 0.0597, 0.2292, 0.8621], ["B", 0.9055, 0.8521, 0.9507], ["N", 0.3684, 0.1805, 0.9615], ["O", 0.6149, 0.7156, 0.7728], ["O", 0.1541, 0.3089, 0.9632], ["B", 0.9295, 0.6059, 0.6544], ["O", 0.6793, 0.8464, 0.6401], ["Sc", 0.8388, 0.9795, 0.6657], ["O", 0.2266, 0.6778, 0.7135], ["N", 0.8951, 0.1453, 0.6997], ["O", 0.5042, 0.2944, 0.919], ["B", 0.5177, 0.425, 0.7824], ["B", 0.9412, 0.7607, 0.6988], ["O", 0.8183, 0.3461, 0.8168], ["B", 0.1859, 0.7055, 0.788], ["Sc", 0.3511, 0.6196, 0.8932], ["Sc", 0.6206, 0.6643, 0.9298], ["O", 0.0947, 0.087, 0.7494], ["O", 0.5425, 0.8752, 0.8195], ["B", 0.5137, 0.2663, 0.9483], ["O", 0.4478, 0.2819, 0.7888], ["B", 0.5511, 0.1592, 0.6524], ["O", 0.7947, 0.7786, 0.8103], ["N", 0.9461, 0.0936, 0.8653], ["B", 0.5711, 0.8008, 0.7173], ["Sc", 0.1593, 0.0165, 0.6637], ["O", 0.0872, 0.6888, 0.7668], ["B", 0.0743, 0.1595, 0.7725], ["Sc", 0.3187, 0.3238, 0.9351], ["Sc", 0.1618, 0.8232, 0.8553], ["Sc", 0.5668, 0.9031, 0.7721], ["B", 0.8091, 0.0736, 0.8781], ["N", 0.1672, 0.3595, 0.8578], ["O", 0.1675, 0.3492, 0.6414], ["O", 0.9869, 0.982, 0.9665], ["Sc", 0.624, 0.9712, 0.9354], ["O", 0.171, 0.8589, 0.6406], ["O", 0.156, 0.7011, 0.818], ["O", 0.0044, 0.0149, 0.6376], ["O", 0.0964, 0.1312, 0.8011], ["Sc", 0.9816, 0.5637, 0.7276], ["O", 0.5827, 0.2542, 0.7284], ["B", 0.7912, 0.41, 0.837], ["O", 0.8813, 0.8748, 0.9226], ["O", 0.4315, 0.4883, 0.9058], ["Sc", 0.287, 0.1277, 0.8213], ["O", 0.7599, 0.0476, 0.748], ["O", 0.7126, 0.604, 0.8948], ["O", 0.4897, 0.4705, 0.7558], ["O", 0.0602, 0.4387, 0.7084], ["O", 0.4011, 0.5619, 0.8475], ["O", 0.4888, 0.5034, 0.6394], ["O", 0.5173, 0.1503, 0.6815], ["O", 0.5549, 0.665, 0.7221], ["Sc", 0.9774, 0.143, 0.9378], ["O", 0.4971, 0.5027, 0.9628], ["B", 0.5496, 0.6136, 0.7493], ["O", 0.0318, 0.2585, 0.7657], ["Sc", 0.9141, 0.3228, 0.6721], ["N", 0.4794, 0.8481, 0.7291], ["O", 0.379, 0.3258, 0.8494], ["O", 0.1936, 0.1797, 0.691], ["O", 0.4957, 0.3608, 0.6933], ["O", 0.9398, 0.7387, 0.7289], ["B", 0.7885, 0.0413, 0.7188], ["B", 0.2073, 0.5385, 0.7063], ["B", 0.6747, 0.9864, 0.8298], ["O", 0.5356, 0.7751, 0.9118], ["O", 0.8415, 0.7149, 0.9631], ["O", 0.6591, 0.8277, 0.9638], ["O", 0.0992, 0.9743, 0.8452], ["N", 0.7559, 0.4683, 0.8592], ["N", 0.6865, 0.0257, 0.8599], ["B", 0.3364, 0.8162, 0.7241], ["O", 0.1852, 0.5526, 0.9201], ["O", 0.957, 0.881, 0.6865], ["Sc", 0.9325, 0.978, 0.8242], ["O", 0.3218, 0.7224, 0.7822], ["Sc", 0.3496, 0.6963, 0.8262], ["Sc", 0.0981, 0.2459, 0.7183], ["Sc", 0.3439, 0.37, 0.6683], ["O", 0.6435, 0.3209, 0.9629], ["O", 0.6405, 0.2929, 0.6393], ["O", 0.506, 0.0289, 0.6386], ["O", 0.171, 0.8438, 0.9645]]}, "structure_after_r2scan": {"lattice_angstrom": [[9.228, 5.328, 0.0], [-9.228, 5.328, 0.0], [0.0, 0.0, 45.395]], "sites_fractional": [["Si", 0.9933, 0.499, 0.6056], ["Si", 0.1688, 0.8428, 0.6054], ["Si", 0.0003, 0.0031, 0.6021], ["Si", 0.1615, 0.3356, 0.606], ["Si", 0.3319, 0.6673, 0.5973], ["Si", 0.332, 0.1727, 0.6037], ["Si", 0.5023, 0.5022, 0.604], ["Si", 0.6697, 0.8339, 0.6046], ["Si", 0.5004, 0.0065, 0.6029], ["Si", 0.662, 0.3283, 0.6029], ["Si", 0.8352, 0.6653, 0.6035], ["Si", 0.8328, 0.1651, 0.6039], ["C", 0.1643, 0.6692, 0.5918], ["C", 0.3337, 0.0046, 0.5897], ["C", 0.166, 0.172, 0.5897], ["C", 0.3317, 0.5001, 0.5902], ["C", 0.5002, 0.8359, 0.5911], ["C", 0.4996, 0.3351, 0.5894], ["C", 0.6688, 0.6681, 0.5904], ["C", 0.8324, 0.0004, 0.5892], ["C", 0.6683, 0.1663, 0.5888], ["C", 0.8294, 0.4971, 0.5897], ["C", 0.0002, 0.8345, 0.5897], ["C", 0.998, 0.3356, 0.5908], ["Si", 0.1656, 0.6669, 0.5483], ["Si", 0.333, 0.0013, 0.5485], ["Si", 0.1664, 0.168, 0.5485], ["Si", 0.3325, 0.4989, 0.548], ["Si", 0.5006, 0.8342, 0.548], ["Si", 0.5002, 0.3335, 0.5483], ["Si", 0.6679, 0.6669, 0.5487], ["Si", 0.8334, 1.0, 0.5482], ["Si", 0.6673, 0.167, 0.548], ["Si", 0.832, 0.4985, 0.5484], ["Si", 0.0002, 0.8338, 0.5485], ["Si", 0.9992, 0.3334, 0.5489], ["C", 0.1667, 0.5, 0.5345], ["C", 0.3333, 0.8333, 0.5345], ["C", 0.1667, 1.0, 0.5345], ["C", 0.3333, 0.3333, 0.5345], ["C", 0.5, 0.6667, 0.5345], ["C", 0.5, 0.1667, 0.5345], ["C", 0.6667, 0.5, 0.5345], ["C", 0.8333, 0.8333, 0.5345], ["C", 0.6667, 1.0, 0.5345], ["C", 0.8333, 0.3333, 0.5345], ["C", 0.0, 0.6667, 0.5345], ["C", 0.0, 0.1667, 0.5345], ["Si", 0.1667, 0.5, 0.4927], ["Si", 0.3333, 0.8333, 0.4927], ["Si", 0.1667, 1.0, 0.4927], ["Si", 0.3333, 0.3333, 0.4927], ["Si", 0.5, 0.6667, 0.4927], ["Si", 0.5, 0.1667, 0.4927], ["Si", 0.6667, 0.5, 0.4927], ["Si", 0.8333, 0.8333, 0.4927], ["Si", 0.6667, 1.0, 0.4927], ["Si", 0.8333, 0.3333, 0.4927], ["Si", 0.0, 0.6667, 0.4927], ["Si", 0.0, 0.1667, 0.4927], ["C", 0.1667, 0.6667, 0.4789], ["C", 0.3333, 0.0, 0.4789], ["C", 0.1667, 0.1667, 0.4789], ["C", 0.3333, 0.5, 0.4789], ["C", 0.5, 0.8333, 0.4789], ["C", 0.5, 0.3333, 0.4789], ["C", 0.6667, 0.6667, 0.4789], ["C", 0.8333, 0.0, 0.4789], ["C", 0.6667, 0.1667, 0.4789], ["C", 0.8333, 0.5, 0.4789], ["C", 0.0, 0.8333, 0.4789], ["C", 0.0, 0.3333, 0.4789], ["Si", 0.1667, 0.6667, 0.4373], ["Si", 0.3333, 0.0, 0.4373], ["Si", 0.1667, 0.1667, 0.4373], ["Si", 0.3333, 0.5, 0.4373], ["Si", 0.5, 0.8333, 0.4373], ["Si", 0.5, 0.3333, 0.4373], ["Si", 0.6667, 0.6667, 0.4373], ["Si", 0.8333, 0.0, 0.4373], ["Si", 0.6667, 0.1667, 0.4373], ["Si", 0.8333, 0.5, 0.4373], ["Si", 0.0, 0.8333, 0.4373], ["Si", 0.0, 0.3333, 0.4373], ["C", 1.0, 0.5, 0.4235], ["C", 0.1667, 0.8333, 0.4235], ["C", 0.0, 0.0, 0.4235], ["C", 0.1667, 0.3333, 0.4235], ["C", 0.3333, 0.6667, 0.4235], ["C", 0.3333, 0.1667, 0.4235], ["C", 0.5, 0.5, 0.4235], ["C", 0.6667, 0.8333, 0.4235], ["C", 0.5, 1.0, 0.4235], ["C", 0.6667, 0.3333, 0.4235], ["C", 0.8333, 0.6667, 0.4235], ["C", 0.8333, 0.1667, 0.4235], ["Si", 1.0, 0.5, 0.3818], ["Si", 0.1667, 0.8333, 0.3818], ["Si", 0.0, 0.0, 0.3818], ["Si", 0.1667, 0.3333, 0.3818], ["Si", 0.3333, 0.6667, 0.3818], ["Si", 0.3333, 0.1667, 0.3818], ["Si", 0.5, 0.5, 0.3818], ["Si", 0.6667, 0.8333, 0.3818], ["Si", 0.5, 1.0, 0.3818], ["Si", 0.6667, 0.3333, 0.3818], ["Si", 0.8333, 0.6667, 0.3818], ["Si", 0.8333, 0.1667, 0.3818], ["C", 0.1667, 0.6667, 0.3679], ["C", 0.3333, 0.0, 0.3679], ["C", 0.1667, 0.1667, 0.3679], ["C", 0.3333, 0.5, 0.3679], ["C", 0.5, 0.8333, 0.3679], ["C", 0.5, 0.3333, 0.3679], ["C", 0.6667, 0.6667, 0.3679], ["C", 0.8333, 0.0, 0.3679], ["C", 0.6667, 0.1667, 0.3679], ["C", 0.8333, 0.5, 0.3679], ["C", 0.0, 0.8333, 0.3679], ["C", 0.0, 0.3333, 0.3679], ["H", 0.1667, 0.6667, 0.3444], ["H", 0.3333, 0.0, 0.3444], ["H", 0.1667, 0.1667, 0.3444], ["H", 0.3333, 0.5, 0.3444], ["H", 0.5, 0.8333, 0.3444], ["H", 0.5, 0.3333, 0.3444], ["H", 0.6667, 0.6667, 0.3444], ["H", 0.8333, 0.0, 0.3444], ["H", 0.6667, 0.1667, 0.3444], ["H", 0.8333, 0.5, 0.3444], ["H", 0.0, 0.8333, 0.3444], ["H", 0.0, 0.3333, 0.3444], ["Si", 0.0077, 0.5014, 0.9989], ["Si", 0.1691, 0.8342, 0.9999], ["Si", 0.9992, 0.9956, 0.0032], ["Si", 0.1648, 0.3276, 0.9998], ["Si", 0.3287, 0.663, 0.0005], ["Si", 0.3407, 0.1659, 0.9999], ["Si", 0.5002, 0.4993, 0.9992], ["Si", 0.6646, 0.8297, 0.9999], ["Si", 0.4977, 0.995, 0.001], ["Si", 0.6645, 0.3303, 0.9997], ["Si", 0.8354, 0.6719, 0.9999], ["Si", 0.8299, 0.1608, 1.0], ["C", 0.1664, 0.667, 0.0146], ["C", 0.3344, 0.9989, 0.0146], ["C", 0.1691, 0.1636, 0.0134], ["C", 0.3317, 0.4964, 0.0132], ["C", 0.4983, 0.8285, 0.0139], ["C", 0.5021, 0.335, 0.0142], ["C", 0.6665, 0.6646, 0.0136], ["C", 0.8318, 0.9966, 0.0146], ["C", 0.666, 0.165, 0.0136], ["C", 0.8359, 0.5007, 0.0105], ["C", 0.0013, 0.8311, 0.0148], ["C", 0.9987, 0.3302, 0.013], ["Si", 0.1666, 0.6669, 0.0556], ["Si", 0.3334, 0.9998, 0.0556], ["Si", 0.1677, 0.1664, 0.0554], ["Si", 0.3329, 0.4991, 0.0551], ["Si", 0.4994, 0.8321, 0.0554], ["Si", 0.5002, 0.3336, 0.0554], ["Si", 0.6664, 0.6661, 0.0553], ["Si", 0.8324, 0.9992, 0.0558], ["Si", 0.6664, 0.1664, 0.0553], ["Si", 0.8339, 0.5003, 0.0545], ["Si", 0.0002, 0.8325, 0.056], ["Si", 0.9998, 0.3329, 0.055], ["C", 0.1667, 0.5, 0.0692], ["C", 0.3333, 0.8333, 0.0692], ["C", 0.1667, 1.0, 0.0692], ["C", 0.3333, 0.3333, 0.0692], ["C", 0.5, 0.6667, 0.0692], ["C", 0.5, 0.1667, 0.0692], ["C", 0.6667, 0.5, 0.0692], ["C", 0.8333, 0.8333, 0.0692], ["C", 0.6667, 1.0, 0.0692], ["C", 0.8333, 0.3333, 0.0692], ["C", 0.0, 0.6667, 0.0692], ["C", 0.0, 0.1667, 0.0692], ["Si", 0.1667, 0.5, 0.1109], ["Si", 0.3333, 0.8333, 0.1109], ["Si", 0.1667, 1.0, 0.1109], ["Si", 0.3333, 0.3333, 0.1109], ["Si", 0.5, 0.6667, 0.1109], ["Si", 0.5, 0.1667, 0.1109], ["Si", 0.6667, 0.5, 0.1109], ["Si", 0.8333, 0.8333, 0.1109], ["Si", 0.6667, 1.0, 0.1109], ["Si", 0.8333, 0.3333, 0.1109], ["Si", 0.0, 0.6667, 0.1109], ["Si", 0.0, 0.1667, 0.1109], ["C", 0.1667, 0.6667, 0.1248], ["C", 0.3333, 0.0, 0.1248], ["C", 0.1667, 0.1667, 0.1248], ["C", 0.3333, 0.5, 0.1248], ["C", 0.5, 0.8333, 0.1248], ["C", 0.5, 0.3333, 0.1248], ["C", 0.6667, 0.6667, 0.1248], ["C", 0.8333, 0.0, 0.1248], ["C", 0.6667, 0.1667, 0.1248], ["C", 0.8333, 0.5, 0.1248], ["C", 0.0, 0.8333, 0.1248], ["C", 0.0, 0.3333, 0.1248], ["Si", 0.1667, 0.6667, 0.1664], ["Si", 0.3333, 0.0, 0.1664], ["Si", 0.1667, 0.1667, 0.1664], ["Si", 0.3333, 0.5, 0.1664], ["Si", 0.5, 0.8333, 0.1664], ["Si", 0.5, 0.3333, 0.1664], ["Si", 0.6667, 0.6667, 0.1664], ["Si", 0.8333, 0.0, 0.1664], ["Si", 0.6667, 0.1667, 0.1664], ["Si", 0.8333, 0.5, 0.1664], ["Si", 0.0, 0.8333, 0.1664], ["Si", 0.0, 0.3333, 0.1664], ["C", 1.0, 0.5, 0.1801], ["C", 0.1667, 0.8333, 0.1801], ["C", 0.0, 0.0, 0.1801], ["C", 0.1667, 0.3333, 0.1801], ["C", 0.3333, 0.6667, 0.1801], ["C", 0.3333, 0.1667, 0.1801], ["C", 0.5, 0.5, 0.1801], ["C", 0.6667, 0.8333, 0.1801], ["C", 0.5, 1.0, 0.1801], ["C", 0.6667, 0.3333, 0.1801], ["C", 0.8333, 0.6667, 0.1801], ["C", 0.8333, 0.1667, 0.1801], ["Si", 1.0, 0.5, 0.2219], ["Si", 0.1667, 0.8333, 0.2219], ["Si", 0.0, 0.0, 0.2219], ["Si", 0.1667, 0.3333, 0.2219], ["Si", 0.3333, 0.6667, 0.2219], ["Si", 0.3333, 0.1667, 0.2219], ["Si", 0.5, 0.5, 0.2219], ["Si", 0.6667, 0.8333, 0.2219], ["Si", 0.5, 1.0, 0.2219], ["Si", 0.6667, 0.3333, 0.2219], ["Si", 0.8333, 0.6667, 0.2219], ["Si", 0.8333, 0.1667, 0.2219], ["C", 0.1667, 0.6667, 0.2358], ["C", 0.3333, 0.0, 0.2358], ["C", 0.1667, 0.1667, 0.2358], ["C", 0.3333, 0.5, 0.2358], ["C", 0.5, 0.8333, 0.2358], ["C", 0.5, 0.3333, 0.2358], ["C", 0.6667, 0.6667, 0.2358], ["C", 0.8333, 0.0, 0.2358], ["C", 0.6667, 0.1667, 0.2358], ["C", 0.8333, 0.5, 0.2358], ["C", 0.0, 0.8333, 0.2358], ["C", 0.0, 0.3333, 0.2358], ["H", 0.1667, 0.6667, 0.2593], ["H", 0.3333, 0.0, 0.2593], ["H", 0.1667, 0.1667, 0.2593], ["H", 0.3333, 0.5, 0.2593], ["H", 0.5, 0.8333, 0.2593], ["H", 0.5, 0.3333, 0.2593], ["H", 0.6667, 0.6667, 0.2593], ["H", 0.8333, 0.0, 0.2593], ["H", 0.6667, 0.1667, 0.2593], ["H", 0.8333, 0.5, 0.2593], ["H", 0.0, 0.8333, 0.2593], ["H", 0.0, 0.3333, 0.2593], ["O", 0.8549, 0.656, 0.6393], ["O", 0.9626, 0.6496, 0.6837], ["Sc", 0.4842, 0.9598, 0.8707], ["O", 0.6973, 0.8956, 0.7037], ["O", 0.042, 0.5094, 0.9632], ["O", 0.7881, 0.0336, 0.8086], ["B", 0.7584, 0.3304, 0.7258], ["O", 0.3694, 0.0121, 0.8451], ["O", 0.2064, 0.9161, 0.8988], ["O", 0.8216, 0.1386, 0.9642], ["B", 0.328, 0.4078, 0.8513], ["O", 0.322, 0.7476, 0.8671], ["Sc", 0.4526, 0.1196, 0.7608], ["O", 0.2737, 0.997, 0.785], ["O", 0.8166, 0.0925, 0.9082], ["B", 0.8238, 0.5978, 0.8764], ["B", 0.6916, 0.6698, 0.7996], ["O", 0.8388, 0.159, 0.6401], ["B", 0.1756, 0.5641, 0.9491], ["Sc", 0.8278, 0.2138, 0.7802], ["Sc", 0.3252, 0.9796, 0.9364], ["O", 0.303, 0.9252, 0.7302], ["O", 0.9557, 0.7162, 0.8731], ["O", 0.3432, 0.5506, 0.6891], ["Sc", 0.5536, 0.4012, 0.8819], ["N", 0.9788, 0.5066, 0.6432], ["O", 0.8299, 0.3811, 0.7002], ["O", 0.8426, 0.3698, 0.7509], ["O", 0.5985, 0.0934, 0.7792], ["B", 0.5437, 0.2679, 0.699], ["O", 0.1472, 0.1535, 0.9153], ["Sc", 0.1272, 0.887, 0.7543], ["O", 0.3241, 0.1807, 0.6395], ["O", 0.4997, 0.0123, 0.9113], ["O", 0.633, 0.5222, 0.8033], ["O", 0.4911, 0.9838, 0.9653], ["Sc", 0.0532, 0.9603, 0.8917], ["O", 0.3053, 0.6481, 0.9646], ["B", 0.0718, 0.2311, 0.8631], ["B", 0.9062, 0.8489, 0.9508], ["N", 0.3716, 0.1787, 0.9619], ["O", 0.6252, 0.7114, 0.7768], ["O", 0.1576, 0.3079, 0.9634], ["B", 0.9329, 0.6034, 0.654], ["O", 0.6779, 0.8423, 0.6398], ["Sc", 0.8358, 0.9713, 0.6654], ["O", 0.2335, 0.6878, 0.7109], ["N", 0.8947, 0.138, 0.6996], ["O", 0.5059, 0.2842, 0.9192], ["B", 0.5307, 0.4199, 0.7846], ["B", 0.9528, 0.7592, 0.699], ["O", 0.828, 0.3384, 0.8177], ["B", 0.1968, 0.6973, 0.7882], ["Sc", 0.3538, 0.6084, 0.8938], ["Sc", 0.6275, 0.6606, 0.9301], ["O", 0.0946, 0.0722, 0.751], ["O", 0.5449, 0.8722, 0.8209], ["B", 0.5167, 0.2633, 0.9489], ["O", 0.4614, 0.276, 0.7898], ["B", 0.5588, 0.162, 0.6522], ["O", 0.8034, 0.7706, 0.8144], ["N", 0.9573, 0.0958, 0.8656], ["B", 0.5713, 0.7953, 0.7183], ["Sc", 0.1632, 0.0209, 0.6641], ["O", 0.1022, 0.6837, 0.7664], ["B", 0.0803, 0.1486, 0.7741], ["Sc", 0.3226, 0.3203, 0.9356], ["Sc", 0.166, 0.8126, 0.8563], ["Sc", 0.5747, 0.8974, 0.7733], ["B", 0.819, 0.0726, 0.8783], ["N", 0.1819, 0.3612, 0.8591], ["O", 0.156, 0.3472, 0.642], ["O", 0.9863, 0.9799, 0.9663], ["Sc", 0.629, 0.9684, 0.9357], ["O", 0.1715, 0.8625, 0.6407], ["O", 0.1664, 0.6976, 0.8181], ["O", 0.0051, 0.0131, 0.6381], ["O", 0.1074, 0.1244, 0.8025], ["Sc", 0.0021, 0.5591, 0.7253], ["O", 0.6072, 0.2631, 0.7276], ["B", 0.801, 0.4019, 0.8381], ["O", 0.8824, 0.8674, 0.9224], ["O", 0.4392, 0.4816, 0.9057], ["Sc", 0.2979, 0.119, 0.8221], ["O", 0.7655, 0.0371, 0.748], ["O", 0.7189, 0.5955, 0.8956], ["O", 0.5007, 0.4688, 0.7586], ["O", 0.1024, 0.4384, 0.7076], ["O", 0.4167, 0.5564, 0.8475], ["O", 0.4938, 0.5001, 0.6388], ["O", 0.5295, 0.1559, 0.6815], ["O", 0.5663, 0.6675, 0.7264], ["Sc", 0.9827, 0.1458, 0.9383], ["O", 0.4994, 0.5001, 0.9629], ["B", 0.561, 0.6129, 0.753], ["O", 0.0371, 0.2474, 0.7676], ["Sc", 0.9579, 0.3274, 0.6681], ["N", 0.4812, 0.8443, 0.7302], ["O", 0.3866, 0.3168, 0.8501], ["O", 0.1974, 0.1917, 0.6913], ["O", 0.4987, 0.359, 0.6949], ["O", 0.9557, 0.7331, 0.7288], ["B", 0.787, 0.033, 0.7183], ["B", 0.2387, 0.5609, 0.7014], ["B", 0.6812, 0.98, 0.8302], ["O", 0.5406, 0.7687, 0.9115], ["O", 0.842, 0.712, 0.9633], ["O", 0.6622, 0.8258, 0.9638], ["O", 0.1066, 0.9671, 0.8463], ["N", 0.7641, 0.4586, 0.8605], ["N", 0.6966, 0.0208, 0.8601], ["B", 0.3437, 0.8217, 0.7234], ["O", 0.1866, 0.5356, 0.9207], ["O", 0.9649, 0.8803, 0.6877], ["Sc", 0.9411, 0.9745, 0.8257], ["O", 0.3306, 0.7078, 0.783], ["Sc", 0.3562, 0.6855, 0.8267], ["Sc", 0.0856, 0.225, 0.7207], ["Sc", 0.3548, 0.38, 0.6688], ["O", 0.6467, 0.3213, 0.9633], ["O", 0.6412, 0.2948, 0.6388], ["O", 0.5096, 0.0304, 0.6387], ["O", 0.1731, 0.8456, 0.9644]]}, "definitions": "The barrier for holes is the channel's valence edge less the insulator's, and that for electrons is the insulator's conduction edge less the channel's. By our own rule, the glass's valence edge passes over one filled level for every 20 anions, which in oxides usually puts it 0.2 to 0.7 eV under the highest, and with nitrogen can put it further. Its conduction edge passes over up to as many empty levels that are spread over fewer than ten atoms.", "run_times": ["r²SCAN and HSE06 on the channel's crystal (8 atoms): 8 s on 16 vCPUs (Intel Xeon).", "melt, quench and vibrations of the glass with PET-MAD, 6 runs (121 atoms): 3,296 to 3,415 s each on 4 vCPUs (AMD EPYC).", "r²SCAN relaxation of the glass in the DFT code, 6 runs (121 atoms): 228 to 532 s each on 16 vCPUs (AMD EPYC).", "levels of the glass in the DFT code, once with HSE06 and twice with dielectric-dependent PBE0, 6 runs (121 atoms): 295 to 1,188 s each on 16 vCPUs (AMD EPYC, Intel Xeon).", "melt and quench of the insulator on the channel with PET-MAD, 10 runs (291 atoms): 1,593 to 5,458 s each on 16 vCPUs (AMD EPYC).", "r²SCAN relaxation of the stack in the DFT code, 10 runs (387 atoms): 239 to 724 s each on 16 vCPUs (AMD EPYC, Intel Xeon)."]}